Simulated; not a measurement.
{"material": "amorphous W₇₈Mo₁₆La₆", "family": "amorphous metals", "design": {"base": "W", "second": "La", "second_percent": 6, "third": "Mo", "third_percent": 16, "fourth": null, "fourth_percent": 0}, "nominal_atomic_percent": {"La": 6.0, "Mo": 16.0, "W": 78.0}, "method": "The learned potential PET-MAD-S 1.6 cooled 6 melts of about 100 atoms (starting temperature 2800 to 3200 K) at 22 to 74 K/ps, with its pressure corrected to DFT's, to 45% of their starting temperature, and then to 300 K in a few ps. r²SCAN then relaxed each glass's atoms and volume at 0 K. So fast a quench leaves more disorder than a real glass has, and the composition may really crystallise or unmix. VASP then calculated the cells in r²SCAN at one k-point, without spin. A cell counts as relaxed if no force is over 0.15 eV/Å. A learned potential proposes how the ions follow a strain, and directions in which it slides are pinned. That can leave one cell's modulus a fifth too high. The moduli are Voigt's averages, an upper bound. Neighbours are counted within the mean of their solid-angle shells, and their means are over the atoms. The mean bond length averages each kind of bond's median. In the list of neighbours alone, the pairs of La with any metal are instead counted up to the first minimum in each pair's radial distribution function, pooled over our metallic glasses: 4.76 Å for La–La, 4.20 Å for La–Mo and 4.20 Å for La–W. Those minima are broad, and cutoffs that were 0.1 Å shorter would lower the count around La by 2%. The longest of those pairs needn't touch. The solid-angle shells leave out a large atom's furthest neighbours, so the mean coordination number is under this list's average of 13.0, and the mean bond length is shorter than it would be over this list's pairs. Counts up to those minima weren't in the check against measurements. The formation energy is from the elements' crystals and molecules, whose runs had their own cutoff and k-meshes, with no correction.", "check_against_measurements": {"summary": "Against measurements on amorphous metals, this method's mean error, and its root-mean-square error in a change, were: density 3% high and 9% (31 cases); Young's modulus 9% low and 17% (58 cases, and 2 with no value). Over amorphous materials of all sorts, they were 1% high and 2% for 50 bond lengths, and 1% high and 13% for 53 coordination numbers. No formation energy or thermal conductivity was compared. Magnetisations were compared almost only for alloys rich in Fe, Co and Ni. The spins start parallel, so a dilute alloy can keep a moment here and really be no ferromagnet, as Co₄₅Y₅₅ did, with 0.12 T.", "properties": {"density": {"bar": "missed, with an error in a change of 9%, against a bar of 5.5% and 80% for predicting no change", "least_change_taken_as_resolved": "10%"}, "Young's modulus": {"bar": "missed, with an error in a change of 17% (20% among films), against a bar of 11% and 81% for predicting no change", "least_change_taken_as_resolved": "22%"}}}, "density_g_per_cm3": {"mean": 15.893, "standard_error": 0.034, "cells": 6}, "youngs_modulus_gpa": null, "mean_coordination": {"mean": 12.703, "standard_error": 0.05, "cells": 6}, "mean_bond_length_angstrom": {"mean": 2.937, "standard_error": 0.003, "cells": 6}, "formation_energy_ev_per_atom": {"mean": 0.459, "standard_error": 0.005, "cells": 6}, "reuss_lower_bound_on_youngs_modulus_gpa": null, "neighbours": {"La": {"La": {"number": 2.778, "median_distance_angstrom": 3.526}, "Mo": {"number": 2.722, "median_distance_angstrom": 3.394}, "W": {"number": 11.167, "median_distance_angstrom": 3.397}}, "Mo": {"La": {"number": 1.021, "median_distance_angstrom": 3.394}, "Mo": {"number": 1.875, "median_distance_angstrom": 2.979}, "W": {"number": 9.76, "median_distance_angstrom": 2.869}}, "W": {"La": {"number": 0.859, "median_distance_angstrom": 3.397}, "Mo": {"number": 2.002, "median_distance_angstrom": 2.869}, "W": {"number": 9.893, "median_distance_angstrom": 2.88}}}, "notes_on_the_results": {"why_null": "Values of youngs_modulus_gpa and reuss_lower_bound_on_youngs_modulus_gpa that aren't known to be sound are left out.", "remarks": ["1 of the 6 melts showed Bragg peaks at first, and ended amorphous only when cooled again, faster."]}, "run_times": ["melt and quench on the learned potential PET-MAD-S 1.6 (with VASP's single points, to correct its pressure), 6 runs (100 atoms): 8,164 to 11,884 s each on 4 vCPUs (AMD EPYC).", "r²SCAN relaxation in VASP, 6 runs (100 atoms): 2,417 to 7,704 s each on 16 vCPUs (AMD EPYC, Intel Xeon).", "r²SCAN elastic constants in VASP, 6 runs (100 atoms): 1,990 to 3,425 s each on 16 vCPUs (AMD EPYC, Intel Xeon)."]}